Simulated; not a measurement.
{"formula": "Ba2ZnTeO6", "space_group": "R-3m", "property": "shifts of the vibrations at Γ with pressure", "method": {"name": "harmonic modes at Γ, from force constants by perturbation theory in r²SCAN, in cells with 2% less and more volume, with the shape and atoms relaxed", "program": "The DFT code, with our own scripts for the modes and their slopes", "known_error": "In our tests on 14 insulators without moments, half of 62 measured slopes, all under 10 cm⁻¹ per GPa, were met within 0.4, and nine in ten within 1.1."}, "notes": ["A Grüneisen parameter is −d ln ν/d ln V, and a slope is that times the frequency over the bulk modulus, both at zero pressure and 0 K.", "A line whose frequency is imaginary or zero is given no shift.", "In our tests, two codes' Grüneisen parameters differed by up to 0.15 for lines above 170 cm⁻¹, and mostly by up to 0.4 for those from 90 to 150, and none under 90 was compared. For a line near 90 cm⁻¹ that pressure softens fast, they were −5.9 and −4.4.", "Polar modes are taken at their transverse frequencies.", "A negative frequency is an imaginary one.", "The values leave out spin–orbit coupling.", "The remaining notes are on the crystal's structure and ground state.", "The gap in r²SCAN is typically 20 to 30% too narrow, by our tests."], "caution": "Some of these results are doubtful; see the notes after them.", "structure": {"cell": {"a": 5.835, "c": 28.715}, "sites": [["Ba", "6c", 0, 0, 0.1276], ["Ba", "6c", 0, 0, 0.2812], ["Zn", "6c", 0, 0, 0.4032], ["Te", "3a", 0, 0, 0], ["Te", "3b", 0, 0, 0.5], ["O", "18h", 0.1531, 0.8469, 0.4598], ["O", "18h", 0.1553, 0.8447, 0.0391]], "relaxed_in": "r²SCAN", "starting_structure": "a calculated one from the Materials Cloud three-dimensional crystals database, as copied in the data set Massive Atomic Diversity"}, "values": {"highest_mode_slope_cm-1_per_GPa": null, "highest_mode_gruneisen_parameter": null, "least_gruneisen_parameter_of_modes_from_50_cm-1": null, "modes": [{"frequency_cm-1": -36, "symmetry": "Eg", "allowed_in": "Raman", "gruneisen_parameter": null, "slope_cm-1_per_GPa": null, "kinetic_energy_and_motion": "O 83%"}, {"frequency_cm-1": 52, "symmetry": "A2g", "allowed_in": "neither Raman nor infrared", "gruneisen_parameter": null, "slope_cm-1_per_GPa": null, "kinetic_energy_and_motion": "O 100%"}, {"frequency_cm-1": 62, "symmetry": "Eu", "allowed_in": "infrared", "gruneisen_parameter": null, "slope_cm-1_per_GPa": null, "kinetic_energy_and_motion": "Ba 36%, Te 34%, O 20%"}, {"frequency_cm-1": 82, "symmetry": "A1g", "allowed_in": "Raman", "gruneisen_parameter": null, "slope_cm-1_per_GPa": null, "kinetic_energy_and_motion": "Ba 94%"}, {"frequency_cm-1": 92, "symmetry": "A2u", "allowed_in": "infrared", "gruneisen_parameter": null, "slope_cm-1_per_GPa": null, "kinetic_energy_and_motion": "Ba 64%"}, {"frequency_cm-1": 95, "symmetry": "Eg", "allowed_in": "Raman", "gruneisen_parameter": null, "slope_cm-1_per_GPa": null, "kinetic_energy_and_motion": "Ba 83%"}, {"frequency_cm-1": 100, "symmetry": "A2u", "allowed_in": "infrared", "gruneisen_parameter": null, "slope_cm-1_per_GPa": null, "kinetic_energy_and_motion": "Ba 85%"}, {"frequency_cm-1": 106, "symmetry": "A1g", "allowed_in": "Raman", "gruneisen_parameter": null, "slope_cm-1_per_GPa": null, "kinetic_energy_and_motion": "Ba 97%"}, {"frequency_cm-1": 114, "symmetry": "Eg", "allowed_in": "Raman", "gruneisen_parameter": null, "slope_cm-1_per_GPa": null, "kinetic_energy_and_motion": "Ba 94%"}, {"frequency_cm-1": 117, "symmetry": "Eu", "allowed_in": "infrared", "gruneisen_parameter": null, "slope_cm-1_per_GPa": null, "kinetic_energy_and_motion": "Ba 64%"}, {"frequency_cm-1": 128, "symmetry": "Eu", "allowed_in": "infrared", "gruneisen_parameter": null, "slope_cm-1_per_GPa": null, "kinetic_energy_and_motion": "Ba 50%, Te 27%, O 23%"}, {"frequency_cm-1": 133, "symmetry": "Eg", "allowed_in": "Raman", "gruneisen_parameter": null, "slope_cm-1_per_GPa": null, "kinetic_energy_and_motion": "O 93%; stretches Zn–O"}, {"frequency_cm-1": 151, "symmetry": "A2g", "allowed_in": "neither Raman nor infrared", "gruneisen_parameter": null, "slope_cm-1_per_GPa": null, "kinetic_energy_and_motion": "O 100%"}, {"frequency_cm-1": 165, "symmetry": "A2u", "allowed_in": "infrared", "gruneisen_parameter": null, "slope_cm-1_per_GPa": null, "kinetic_energy_and_motion": "Te 36%, Zn 32%, O 30%"}, {"frequency_cm-1": 183, "symmetry": "Eg", "allowed_in": "Raman", "gruneisen_parameter": null, "slope_cm-1_per_GPa": null, "kinetic_energy_and_motion": "Zn 89%"}, {"frequency_cm-1": 193, "symmetry": "Eu", "allowed_in": "infrared", "gruneisen_parameter": null, "slope_cm-1_per_GPa": null, "kinetic_energy_and_motion": "Zn 63%, O 27%"}, {"frequency_cm-1": 217, "symmetry": "A1g", "allowed_in": "Raman", "gruneisen_parameter": null, "slope_cm-1_per_GPa": null, "kinetic_energy_and_motion": "Zn 90%"}, {"frequency_cm-1": 223, "symmetry": "A2u", "allowed_in": "infrared", "gruneisen_parameter": null, "slope_cm-1_per_GPa": null, "kinetic_energy_and_motion": "Te 37%, Zn 36%, O 27%"}, {"frequency_cm-1": 234, "symmetry": "A1u", "allowed_in": "neither Raman nor infrared", "gruneisen_parameter": null, "slope_cm-1_per_GPa": null, "kinetic_energy_and_motion": "O 100%"}, {"frequency_cm-1": 241, "symmetry": "Eu", "allowed_in": "infrared", "gruneisen_parameter": null, "slope_cm-1_per_GPa": null, "kinetic_energy_and_motion": "O 99%"}, {"frequency_cm-1": 255, "symmetry": "A1u", "allowed_in": "neither Raman nor infrared", "gruneisen_parameter": null, "slope_cm-1_per_GPa": null, "kinetic_energy_and_motion": "O 100%"}, {"frequency_cm-1": 299, "symmetry": "Eu", "allowed_in": "infrared", "gruneisen_parameter": null, "slope_cm-1_per_GPa": null, "kinetic_energy_and_motion": "O 97%; stretches Zn–O"}, {"frequency_cm-1": 346, "symmetry": "Eu", "allowed_in": "infrared", "gruneisen_parameter": null, "slope_cm-1_per_GPa": null, "kinetic_energy_and_motion": "O 53%, Te 44%"}, {"frequency_cm-1": 364, "symmetry": "A2u", "allowed_in": "infrared", "gruneisen_parameter": null, "slope_cm-1_per_GPa": null, "kinetic_energy_and_motion": "Te 48%, O 43%"}, {"frequency_cm-1": 366, "symmetry": "Eg", "allowed_in": "Raman", "gruneisen_parameter": null, "slope_cm-1_per_GPa": null, "kinetic_energy_and_motion": "O 100%"}, {"frequency_cm-1": 379, "symmetry": "A1g", "allowed_in": "Raman", "gruneisen_parameter": null, "slope_cm-1_per_GPa": null, "kinetic_energy_and_motion": "O 99%"}, {"frequency_cm-1": 383, "symmetry": "Eu", "allowed_in": "infrared", "gruneisen_parameter": null, "slope_cm-1_per_GPa": null, "kinetic_energy_and_motion": "O 70%, Te 27%"}, {"frequency_cm-1": 394, "symmetry": "Eg", "allowed_in": "Raman", "gruneisen_parameter": null, "slope_cm-1_per_GPa": null, "kinetic_energy_and_motion": "O 100%"}, {"frequency_cm-1": 444, "symmetry": "A2u", "allowed_in": "infrared", "gruneisen_parameter": null, "slope_cm-1_per_GPa": null, "kinetic_energy_and_motion": "O 85%"}, {"frequency_cm-1": 456, "symmetry": "A1g", "allowed_in": "Raman", "gruneisen_parameter": null, "slope_cm-1_per_GPa": null, "kinetic_energy_and_motion": "O 98%; stretches Zn–O"}, {"frequency_cm-1": 566, "symmetry": "Eg", "allowed_in": "Raman", "gruneisen_parameter": null, "slope_cm-1_per_GPa": null, "kinetic_energy_and_motion": "O 100%; stretches Te–O"}, {"frequency_cm-1": 603, "symmetry": "Eg", "allowed_in": "Raman", "gruneisen_parameter": null, "slope_cm-1_per_GPa": null, "kinetic_energy_and_motion": "O 100%; stretches Te–O and Zn–O"}, {"frequency_cm-1": 607, "symmetry": "Eu", "allowed_in": "infrared", "gruneisen_parameter": null, "slope_cm-1_per_GPa": null, "kinetic_energy_and_motion": "O 88%; stretches Te–O"}, {"frequency_cm-1": 639, "symmetry": "Eu", "allowed_in": "infrared", "gruneisen_parameter": null, "slope_cm-1_per_GPa": null, "kinetic_energy_and_motion": "O 91%; stretches Te–O and Zn–O"}, {"frequency_cm-1": 657, "symmetry": "A2u", "allowed_in": "infrared", "gruneisen_parameter": null, "slope_cm-1_per_GPa": null, "kinetic_energy_and_motion": "O 90%; stretches Te–O"}, {"frequency_cm-1": 690, "symmetry": "A1g", "allowed_in": "Raman", "gruneisen_parameter": null, "slope_cm-1_per_GPa": null, "kinetic_energy_and_motion": "O 100%; stretches Te–O"}, {"frequency_cm-1": 737, "symmetry": "A2u", "allowed_in": "infrared", "gruneisen_parameter": null, "slope_cm-1_per_GPa": null, "kinetic_energy_and_motion": "O 89%; stretches Te–O"}, {"frequency_cm-1": 743, "symmetry": "A1g", "allowed_in": "Raman", "gruneisen_parameter": null, "slope_cm-1_per_GPa": null, "kinetic_energy_and_motion": "O 99%; stretches Te–O and Zn–O"}], "bulk_modulus_GPa": 117, "percent_change_of_axes_for_1_percent_of_volume": {"a": 0.35, "c": 0.3}}, "measured": ["Measured: bulk modulus 108 GPa (12-layer polytype, powder, synchrotron X-ray diffraction in a diamond anvil cell with neon)."], "ground_state": {"method": "r²SCAN", "program": "dft", "energy_above_hull_meV_per_atom": 0, "magnetic_order": "none"}, "notes_on_the_results": {"notes": ["An imaginary frequency means that in r²SCAN the crystal would distort along that vibration. Moving the atoms along the vibration at 36i cm⁻¹ would lower the space group to C2/m, or further, depending on how its components are combined.", "No shift counts as a value, since the structure is unstable as calculated.", "Its harmonic spectrum, by frozen waves, has a mode of 36i cm⁻¹ at Γ, so the crystal may distort at 0 K, and all of this is for the undistorted structure."]}, "run_times": {"this_property": ["r²SCAN relaxation in a fixed cell, 5 runs (20 atoms, 196 k-points): from 11 s (2 steps) to 22 s (6 steps) on 16 vCPUs (AMD EPYC), summing to 83 s.", "r²SCAN DFPT Γ-point phonons with their ground state, 3 runs (20 atoms, 64 k-points): 24 to 40 s each on 16 vCPUs, summing to 1.7 min.", "Together these used 49 vCPU-minutes."]}}